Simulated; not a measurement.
{"formula": "Hf12In3Al", "space_group": "P4/mmm", "property": "optical response and colour of a metal", "method": {"name": "r²SCAN", "program": "dft", "known_error": "In our tests on 21 metals, its reflectance near 633 nm missed the measured one by 4 percentage points in the median, but by 19 to 28 in copper, TiN and AuAl₂, and in an earlier test by 38 in VN."}, "notes": ["The spectrum is that of independent particles, without local fields or spin–orbit coupling. The free electrons' damping isn't calculated, but taken as 0.1 eV. The transitions between bands are smeared by 0.1 eV, and their lifetimes, which would smooth peaks and dips, are left out.", "A reflectance is a flat surface's at normal incidence, and the colour is that of its mirror reflection in daylight. They and ε are means over polarisations. The film is free-standing and has that mean ε, and the sunlight is AM1.5G. The sphere is far smaller than the wavelength, and a value for a range is a mean over photon energy. The dip is the lowest clear local minimum from 390 to 750 nm, and its place is only rough.", "The lowest plasmon is taken as the first energy at which ε₁ rises through zero with an ε₂ under 2, or under 5 if that zero is sharp. The strongest peak of energy loss can lie far higher. Over 8 eV ε₁ often grazes zero, so the plasmon can be many eV wide, and another zero could have counted. Its energy hasn't been tested against measurement."], "values": {"unscreened_plasma_energy_of_free_electrons_eV": 3.2, "least_unscreened_plasma_energy_over_polarisations_eV": 3.07, "polarisation_of_plasmon_and_onset": "none, as they are those of the mean ε", "lowest_plasmon_eV": 14.63, "interband_onset_eV": null, "reflectance_percent": {"450 nm": 54, "550 nm": 58, "633 nm": 64, "650 nm": 64}, "permittivity_at_633_nm": {"ε1": -8.5, "ε2": 25}, "dip_in_reflectance": {"wavelength_nm": 720, "reflectance_percent": 58}, "interband_ε2": {"0.5 eV": 58, "0.75 eV": 55, "1 eV": 56, "1.25 eV": 43, "1.5 eV": 31, "2 eV": 23, "3 eV": 14, "5 eV": 7.4}, "plasmonic_quality_−ε1/ε2_at_633_nm": 0.33, "colour_CIELAB": {"L*": 81, "a*": 2, "b*": 4, "C*": 5}, "sunlight_absorbed_by_an_opaque_piece_percent": 38, "daylight_through_a_10_nm_film_percent": 21, "width_of_hyperbolic_range_eV": 0.0, "absorption_of_a_small_sphere_in_water_um2_per_um3": {"400 to 700 nm": 15, "700 to 1350 nm": 4.0}, "mean_interband_ε2_from_800_to_2500_nm": 49}, "structure": {"cell": {"a": 4.392, "c": 17.545}, "sites": [["Hf", "1a", 0, 0, 0], ["Hf", "1b", 0, 0, 0.5], ["Hf", "2g", 0, 0, 0.2524], ["Hf", "4i", 0, 0.5, 0.1263], ["Hf", "4i", 0, 0.5, 0.3795], ["In", "1c", 0.5, 0.5, 0], ["In", "2h", 0.5, 0.5, 0.2525], ["Al", "1d", 0.5, 0.5, 0.5]], "relaxed_in": "r²SCAN", "starting_structure": "a calculated one from the Alexandria database"}, "ground_state": {"method": "r²SCAN", "program": "dft", "energy_above_hull_meV_per_atom": 5, "magnetic_order": "none"}, "notes_on_the_results": {"notes": ["The free electrons' plasma energy is 3.20 eV (3.3 across c and 3.1 along c). The mean ε₁ first rises through zero at 0.48 eV, but with an ε₂ of 67 that is too damped to count as a plasmon. The lowest zero that is sharp, or has little loss, is the plasmon at 14.63 eV.", "Up to 8 eV, the mean ε₂ of the transitions between bands has a local peak of 9.4 at 7.4 eV. It is already over 1 at 0.3 eV, the lowest energy that is looked at, so no onset is given. A clear window, in which it stays under 1 just above the plasmon, is looked for only where the plasmon lies under 5 eV.", "At 633 nm, depending on the polarisation, it reflects 65% across c and 63% along c, a contrast of 2 points.", "The absorption of a small sphere of it in water has no strong, clear peak between 0.5 and 5 eV, but rises to 72 μm² per μm³ by 5 eV. The sphere's plasmon needs ε₁ near −3.5 and a small ε₂."]}, "run_times": {"this_property": ["r²SCAN single point with independent-particle optics (16 atoms, 196 k-points, 98-point k-mesh for the optics, 335 bands, k·p interpolation between the k-points): 6.8 min on 4 vCPUs (Intel Xeon)."]}}